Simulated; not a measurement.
{"formula": "MnPdGe", "space_group": "P-62m", "property": "plasma frequency and Fermi velocity", "method": {"name": "r²SCAN", "program": "The DFT code and BoltzTraP2 26.3.1", "known_error": "In our tests on 28 metals, its plasma frequencies missed the measured ones by 13% in the median and were mostly too high, most of all in the magnets Fe and FeSn, at 1.7 and 2.6 times the measured."}, "notes": ["BoltzTraP2 interpolated the bands from 836 irreducible k-points. The sums over the Fermi surface are at 300 K, without spin–orbit coupling. The plasma frequency is Drude's, unscreened. All electrons are taken to have one mean free path λ, which isn't calculated. Correlations that make electrons heavier are left out.", "These are the figures of the magnetic order that is given, and can change much with that order.", "The remaining notes are on the crystal's structure and ground state.", "r²SCAN can give a metal moments that are too large, or that the real one lacks, and can choose the wrong order.", "r²SCAN's large moments on Mn made several metals' volumes over 5% too large in our tests."], "structure": {"cell": {"a": 6.617, "c": 3.653}, "sites": [["Mn", "3f", 0.4112, 0, 0], ["Pd", "3g", 0.7395, 0, 0.5], ["Ge", "1a", 0, 0, 0], ["Ge", "2d", "1/3", "2/3", 0.5]], "relaxed_in": "r²SCAN", "starting_structure": "a measured one from the Crystallography Open Database"}, "values": {"plasma_frequency_eV": 4.11, "rms_fermi_velocity_1e5_m_per_s": 4.87, "resistivity_times_mean_free_path_1e-16_ohm_m2": 16.2, "lowest_plasma_frequency_eV": 3.76, "highest_plasma_frequency_eV": 4.74, "resistivity_times_mean_free_path_along_best_axis_1e-16_ohm_m2": 11.9, "resistivity_times_mean_free_path_along_worst_axis_1e-16_ohm_m2": 19.7, "spin_polarisation_of_current_percent": 42}, "ground_state": {"method": "r²SCAN", "program": "dft", "energy_above_hull_meV_per_atom": 0, "magnetic_order": "ferromagnetic"}, "notes_on_the_results": {"notes": ["The plasma frequency is 3.76 eV in the ab plane and 4.74 along c, with a root mean square of 4.11.", "The resistivity times λ is 19.7 × 10⁻¹⁶ Ω m² in the ab plane and 11.9 along c, with a harmonic mean of 16.2.", "The mean plasma frequency is 3.47 eV for the majority spin and 2.21 eV for the minority spin, which add in squares. In these sums the two spins have 0.22 and 0.20 states per eV and atom, with root-mean-square velocities of 5.65 and 3.81 × 10⁵ m/s. With one relaxation time, the current's spin polarisation is 42%, in favour of the majority spin."]}, "run_times": {"this_property": ["r²SCAN single point with band energies, 8 runs (9 atoms, 1,024 k-points, spin-polarised): from 48 s (bands at 56 k-points) to 1.9 min (bands at 418 k-points) on 16 vCPUs, summing to 11 min.", "BoltzTraP2, band interpolation and Boltzmann transport, 4 runs (9 atoms): from 9 s (8 bands, 56 irreducible k-points) to 19 s (11 bands, 836 irreducible k-points) on 4 vCPUs (AMD EPYC), summing to 50 s.", "Together these used 3.0 vCPU-hours."]}}